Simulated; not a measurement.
{"formula": "C13H28N2O13", "space_group": "P1", "property": "band gap under pressure", "method": {"name": "r²SCAN+rVV10, from cells of slightly less and more volume with the shape and atoms relaxed, at 0 K", "program": "dft", "known_error": "In our tests of r²SCAN on nine mostly stiff crystals without moments, the gap's dE/d ln V was on average 1.0 eV from the measured one and its dE/dP 7 meV per GPa, though a soft crystal's error per GPa can be many times that."}, "notes": ["Its molecules, chains or layers are only weakly bound to one another, so the modulus, and any slope per GPa, is rough.", "The remaining notes are on the crystal's structure and ground state.", "In a crystal of molecules, the gap in r²SCAN+rVV10 was typically 35 to 45% narrower than by G₀W₀ in our tests."], "caution": "Some of these results are doubtful; see the notes after them.", "values": {"gap_slope_with_pressure_meV_per_GPa": -7.3, "gap_slope_with_log_volume_eV": 0.15, "least_direct_gap_slope_with_log_volume_eV": -0.98, "hydrostatic_bulk_modulus_GPa": 21.1}, "structure": {"cell": {"a": 4.646, "b": 7.429, "c": 12.923, "alpha": 87.67, "beta": 86.57, "gamma": 77.29}, "sites": [["C", "1a", 0, 0, 0], ["C", "1a", 0.0086, 0.8509, 0.3968], ["C", "1a", 0.0381, 0.6022, 0.5373], ["C", "1a", 0.1437, 0.7053, 0.2337], ["C", "1a", 0.1647, 0.8408, 0.0645], ["C", "1a", 0.182, 0.5116, 0.1917], ["C", "1a", 0.1971, 0.6559, 0.0134], ["C", "1a", 0.3518, 0.5046, 0.0866], ["C", "1a", 0.5409, 0.2239, 0.7267], ["C", "1a", 0.7207, 0.0969, 0.5582], ["C", "1a", 0.8332, 0.1774, 0.4568], ["C", "1a", 0.8533, 0.0481, 0.3672], ["C", "1a", 0.8791, 0.7914, 0.5004], ["H", "1a", -0.0261, 0.068, 0.2189], ["H", "1a", 0.0578, 0.1965, 0.4683], ["H", "1a", 0.0386, 0.5049, 0.4763], ["H", "1a", 0.0703, 0.6879, 0.771], ["H", "1a", 0.1292, 0.0149, 0.9275], ["H", "1a", 0.2202, 0.2838, 0.2752], ["H", "1a", 0.2113, 0.2814, 0.0472], ["H", "1a", 0.2461, 0.8438, 0.4021], ["H", "1a", 0.3391, 0.9214, 0.724], ["H", "1a", 0.3349, 0.6553, 0.9412], ["H", "1a", 0.3619, 0.7341, 0.2473], ["H", "1a", 0.3716, 0.7365, 0.6639], ["H", "1a", 0.3854, 0.8625, 0.0797], ["H", "1a", 0.4666, 0.5054, 0.5244], ["H", "1a", 0.4758, 0.3237, 0.8727], ["H", "1a", 0.4891, 0.0878, 0.5529], ["H", "1a", 0.5722, 0.5278, 0.0976], ["H", "1a", 0.5702, 0.3606, 0.3659], ["H", "1a", 0.6283, 0.0449, 0.346], ["H", "1a", 0.6465, 0.7878, 0.4918], ["H", "1a", 0.7284, 0.6938, 0.7689], ["H", "1a", 0.7386, 0.2256, 0.054], ["H", "1a", 0.7887, 0.3673, 0.8043], ["H", "1a", 0.7888, 0.9717, 0.9804], ["H", "1a", 0.9045, 0.6215, 0.9179], ["H", "1a", 0.9467, 0.2221, 0.6577], ["H", "1a", 0.9199, 0.5611, 0.6069], ["H", "1a", 0.9611, 0.4859, 0.1835], ["O", "1a", -0.0036, 0.8381, 0.161], ["O", "1a", 0.0027, 0.125, 0.2834], ["O", "1a", 0.3086, 0.1654, 0.7263], ["O", "1a", 0.3316, 0.6062, 0.5607], ["O", "1a", 0.3367, 0.3784, 0.2622], ["O", "1a", 0.3784, 0.7867, 0.7328], ["O", "1a", 0.3952, 0.3295, 0.0404], ["O", "1a", 0.6482, 0.3516, 0.4354], ["O", "1a", 0.8991, 0.9182, 0.5779], ["O", "1a", 0.9172, 0.6203, 0.7932], ["O", "1a", 0.9179, 0.6225, 0.9943], ["O", "1a", 0.9497, 0.1643, 0.0578], ["O", "1a", 0.967, 0.7197, 0.3245], ["N", "1a", 0.614, 0.3057, 0.8088], ["N", "1a", 0.7385, 0.2105, 0.6425]], "relaxed_in": "r²SCAN+rVV10", "starting_structure": "a measured one from the Crystallography Open Database"}, "ground_state": {"method": "r²SCAN+rVV10", "program": "dft", "energy_above_hull_meV_per_atom": 182, "band_gap_eV": 5.7, "magnetic_order": "none"}, "notes_on_the_results": {"notes": ["With 2% less and more volume (steps of 0.02 in ln V), and the shape and atoms relaxed, the pressure changes by +0.45 and −0.40 GPa, which is a bulk modulus of 21.1 GPa. Each 1% of volume changes a by 0.47%, b by 0.10% and c by 0.32%, and the angles too.", "The r²SCAN+rVV10 gap changes by −4 meV when squeezed and by +2 meV when stretched, so dE/d ln V is 0.15 eV and dE/dP is −7.3 meV per GPa.", "The least direct gap changes by +19 meV when squeezed and by −20 meV when stretched, so its dE/d ln V is −0.98 eV and its dE/dP is 46.6 meV per GPa.", "A slope of under 1 eV in the volume is within the method's error, so even its sign is unsure."]}, "run_times": {"this_property": ["r²SCAN+rVV10 relaxation in a fixed cell, 11 runs (56 atoms, 96 k-points): from 59 s (1 step) to 2.8 min (7 steps) on 16 vCPUs, summing to 25 min.", "r²SCAN+rVV10 single point with band energies, 3 runs (56 atoms, 24 k-points): from 23 s (bands at 41 k-points) to 32 s (bands at 49 k-points) on 16 vCPUs (Intel Xeon), summing to 84 s.", "Together these used 7.0 vCPU-hours."]}}